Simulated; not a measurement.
{"step": "SiClF3* → SiClF2* + F*", "face": "CoSi₂(111)", "about": "Part of a network of reactions for the thermal atomic layer deposition of CoSi2 on itself. The slab was cut from the crystal at rev-vdW-DF2's lattice (a = 5.349 Å), and is 10.7 Å thick, with its lowest 50% of atoms held and Si outermost. In rev-vdW-DF2 it had the lowest surface energy of 18 endings of 9 low-index faces that aren't polar, each in its smallest cell, at chemical potentials midway between those of the film's equilibria with its two neighbouring solids. In rev-vdW-DF2's tests of this slab with Cl, CO and an adatom, a finer k-mesh than the energies' moved an energy of adsorption by up to 0.02 eV (1.6%), a wider cell (where the site was the same) by 0.01 eV (1.2%), and more held layers by 0.09 eV (7.5%), where the percentages are of those energies' mean size.", "method": "Plane-wave PAW DFT in our DFT code. rev-vdW-DF2 made the structures and vibrations, from starts that learned potentials proposed, and r²SCAN+rVV10, optB88-vdW and RPBE are single points on those structures. optB88-vdW is close kin to rev-vdW-DF2, so their agreement shows little, and RPBE has no dispersion, so it binds large fragments too weakly. A star marks what is adsorbed. Each fragment is alone in its cell on a clean face, where a film that grows is crowded and rough. Energies are electronic, with no zero-point energy unless they say so. The slab is Co36Si72, with its lowest 54 atoms held, in a cell of 1.12 nm² by 30 Å, with a dipole correction. Its k-mesh is 2×2 shifted for structures and 3×3 shifted for energies, which are extrapolated from a Gaussian smearing of 0.2 eV. Each energy had a search for lower electronic states. rev-vdW-DF2's also tested for a magnet, and the other methods have spin only where it found one. Wavenumbers are with the slab held still, so by the reduced mass the stretch of a bond to one of its atoms is too low, by up to about half where that atom is much the lighter. Reactants and products are each at their lowest found, and apart, from runs that aren't among those timed here. For a metal complex that any cycle doses, a whole silane, H2, O2, O3 and N2O, that is only among the forms in which it lands from the gas. Free molecules and solids were relaxed in rev-vdW-DF2 too, in cells and meshes of their own, and each method has one cutoff for them and the slab. Atoms count as bonded within 1.22 times the sum of their covalent radii plus 0.1 Å, and hollows of different stacking aren't told apart.", "search": "The learned potential PET-MAD began 18 scans and 40 guesses with the bonds half made, and refined the lowest, which it also tried at 24 other places. Another learned potential climbed from 32 copies of the lowest tops. DFT tried 2 of the lowest paths, and a lower one may exist. Moves between sites and conformers are taken to be faster than the step. One calculator jumped between all these structures, which is the likely cause of any warning on its trajectory's energy.", "known_errors": ["Against 15 barriers of small molecules on Ru, Rh, Ir and NiAl, derived from measurements (three are those of functionals that match molecular beams, one of them RPBE), the mean absolute error was 0.41 eV (46% of the mean size) in rev-vdW-DF2, 0.50 (55%) in r²SCAN+rVV10, 0.35 (39%) in optB88-vdW and 0.16 (18%) in RPBE. On average rev-vdW-DF2 put the 7 from the gas 0.56 eV (77%) too low, the 5 splittings on the surface 0.29 eV (31%) too low and the 3 recombinations 0.28 eV (22%) too high. In rev-vdW-DF2, 29 differences between them of over 0.2 eV (0.87 on average) were 58% off, and 86% had the right sign. So rev-vdW-DF2 missed our pass mark (0.2 eV and 25%, with differences under 50% off and 85% right in sign). RPBE met it. Trends between faces are barely tested. No measured case had a halogen, a precursor or a large ligand, or was on Mo or a silicide.", "A random 162 steps were searched again on PET-MAD alone, about three times as hard and from another seed. In rev-vdW-DF2 its top was over 0.1 eV lower (about 14% of a typical barrier) in 24, and that much higher in 11. Only 10 of the lower ones were converged saddles that lead to the products, and those were at most 0.5 eV lower.", "As a test of the program alone, VASP made r²SCAN+rVV10 single points on the same structures for 1099 steps of smaller fragments without spin. Its barriers differed from our DFT code's by a mean 0.004 eV (0.6% of their mean size), and by at most 0.03."], "outcome": "The top is a saddle that was converged on DFT's forces, with a negative curvature along its mode. DFT relaxations from its two sides gave the structures before and after it. Those could stop at 0.05 eV/Å, so either may be a shelf and no true minimum.", "top_above_the_reactants_eV": {"rev-vdW-DF2": 1.06, "r²SCAN+rVV10": 1.12, "optB88-vdW": 1.1, "RPBE": 1.37, "range": "0.31 eV, 27% of their mean size (0.06 eV without RPBE)"}, "top_above_the_free_molecule_eV": {"rev-vdW-DF2": 0.8, "r²SCAN+rVV10": 0.83, "optB88-vdW": 0.76, "RPBE": 1.49, "range": "0.73 eV, 75% of their mean size (0.07 eV without RPBE)", "signs": "agree"}, "reaction_energy_eV": {"rev-vdW-DF2": -0.48, "r²SCAN+rVV10": -0.58, "optB88-vdW": -0.41, "RPBE": -0.14, "range": "0.44 eV, 109% of their mean size (0.17 eV without RPBE)", "signs": "agree"}, "rates": {"about": "By transition-state theory, at kT/h over the highest in free energy of the top and the two sides, with no tunnelling, diffusion or count of equivalent paths. Where two fragments meet, a constant is per site, and is to be multiplied by both coverages. The adsorbate's atoms vibrate harmonically on a rigid slab, with imaginary modes and those under 50 cm⁻¹ raised to that, which understates the entropy of what is loosely bound.", "°C": [200, 300, 400], "forward": {"rev-vdW-DF2_zero_point_change_to_the_top_eV": -0.04, "rev-vdW-DF2_prefactor_over_the_top_at_300_°C_per_s": "9.6e+11", "log10_rate_constant_per_s": {"rev-vdW-DF2": [1.1, 3.0, 4.4], "r²SCAN+rVV10": [0.4, 2.4, 3.9], "optB88-vdW": [0.6, 2.6, 4.1], "RPBE": [-2.2, 0.3, 2.0], "range": [3.3, 2.7, 2.4], "range_without_RPBE": [0.7, 0.6, 0.5]}}, "backward": {"rev-vdW-DF2_zero_point_change_to_the_top_eV": 0.0, "rev-vdW-DF2_prefactor_over_the_top_at_300_°C_per_s": "4.8e+12", "log10_rate_constant_per_s": {"rev-vdW-DF2": [-3.7, -0.8, 1.2], "r²SCAN+rVV10": [-5.4, -2.2, 0.0], "optB88-vdW": [-3.4, -0.6, 1.4], "RPBE": [-3.4, -0.6, 1.4], "range": [2.0, 1.6, 1.4], "range_without_RPBE": [2.0, 1.6, 1.4]}}, "from_the_gas": {"about": "Of an ideal gas that is trapped at every collision, and then either leaves or takes this step, on 15 sites a nm².", "collisions_per_site_and_s_at_10_Pa": [7400.0, 6700.0, 6200.0], "log10_chance_per_collision": {"rev-vdW-DF2": [-12.4, -10.8, -9.6], "r²SCAN+rVV10": [-12.7, -11.0, -9.8], "optB88-vdW": [-11.9, -10.3, -9.2], "RPBE": [-19.8, -16.8, -14.7], "range": [7.9, 6.5, 5.5], "range_without_RPBE": [0.8, 0.7, 0.6]}}}, "in_rev-vdW-DF2": {"apart": {"SiClF3*": "no bond to the slab", "F*": "F to 1 Si", "SiClF2*": "Si to 1 Co and 1 Si"}, "along_the_path": {"before": {"eV_against_the_top_on_the_structures_mesh": -1.06, "parting_Si2–F3_Å": 1.58, "bonded": "no bond to the slab"}, "top": {"eV_against_the_top_on_the_structures_mesh": 0.0, "parting_Si2–F3_Å": 1.71, "bonded": "F to 1 Si"}, "after": {"eV_against_the_top_on_the_structures_mesh": -1.38, "parting_Si2–F3_Å": 2.99, "bonded": "Si to 1 Co and 2 Si; F to 1 Si"}}, "at_the_top": {"bonds_to_the_slab_Å": {"F3–Si(s)": [2.14]}, "own_bonds_Å": {"F1–Si2": 1.6, "Si2–F3": 1.71, "Si2–F4": 1.62, "Si2–Cl5": 2.05}, "bader_charge_e": -0.37, "bader_charges_e": {"F1": -0.83, "Si2": 2.96, "F3": -0.89, "F4": -0.88, "Cl5": -0.73}, "work_function_eV": {"clean": 5.15, "with_it": 5.63}, "largest_move_of_a_slab_atom_Å": 0.06, "wavenumbers_cm-1": "146i 25 26 39 50 126 170 239 259 298 393 484 546 820 861", "structure_Å": "F1 0.00 0.00 3.61; Si2 0.49 1.03 2.49; F3 1.75 0.00 2.00; F4 -0.92 1.79 2.27; Cl5 1.65 2.53 3.28; Si(s) 2.44 -0.14 -0.03"}}, "notes": ["SiClF3* is taken as it lands from the gas, with no full bond from its Si to the slab. A form with one may be much lower, and may be the one in which it lands on another face.", "In RPBE the reactant lies above the free molecule at this structure, so that method's rates here mean little."], "run_times": ["a search for a fragment's poses with the learned potential PET-MAD (113 atoms): 843 s on 16 vCPUs (Intel Xeon).", "a search for a step's saddles with the learned potential PET-MAD (113 atoms): 2,535 s on 16 vCPUs (Intel Xeon).", "rev-vdW-DF2 search for a saddle and its ends in our DFT code, with the learned potential PET-MAD choosing the steps (113 atoms): 1,002 s on 16 vCPUs (AMD EPYC).", "rev-vdW-DF2 relaxation of a slab in our DFT code (108 atoms): 32 s on 16 vCPUs (AMD EPYC).", "rev-vdW-DF2 single point on a slab in our DFT code, with a search for lower electronic states, 3 runs (108 to 113 atoms): 27 to 443 s each on 16 vCPUs (AMD EPYC, Intel Xeon).", "r²SCAN+rVV10 single point on a slab in our DFT code, with a search for lower electronic states, 2 runs (108 to 113 atoms): 159 to 266 s each on 16 vCPUs (AMD EPYC).", "optB88-vdW single point on a slab in our DFT code, with a search for lower electronic states, 2 runs (108 to 113 atoms): 43 to 83 s each on 16 vCPUs (AMD EPYC).", "RPBE single point on a slab in our DFT code, with a search for lower electronic states, 2 runs (108 to 113 atoms): 38 to 70 s each on 16 vCPUs (AMD EPYC, Intel Xeon).", "searches for saddles and their ends with a learned potential, and not DFT (113 atoms): 25 s on one shared H100.", "rev-vdW-DF2 force constants of an adsorbate by finite differences in our DFT code (113 atoms): 651 s on 16 vCPUs (Intel Xeon)."]}